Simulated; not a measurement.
{"formula": "C17H18O4S", "space_group": "P2_1", "property": "band gap", "method": {"name": "HSE06, without phonons or spin–orbit coupling, but for the values that name the coupling", "program": "dft", "known_error": "In our tests on crystals of molecules or rare-gas atoms, HSE06's gap was 2 to 4.6 eV narrower than our G₀W₀'s and 3.8 narrower than one measured band gap, though 0.3 above one edge of absorption."}, "notes": ["HSE06's band edges were sought on its k-mesh, at points where the ground state's bands lie at or near their edges, and where its own levels pointed to a narrower gap. So a place that symmetry doesn't fix is usually taken from those bands, and is only rough.", "Coordinates of k are in the reciprocal axes of the conventional cell."], "structure": {"cell": {"a": 5.669, "b": 8.191, "c": 15.794, "beta": 92.43}, "sites": [["C", "2a", 0.0257, 0.0173, 0.4155], ["C", "2a", 0.0364, 0.2339, 0.9845], ["C", "2a", 0.057, 0.5, 0.6771], ["C", "2a", 0.1223, 0.3238, 0.6912], ["C", "2a", 0.1124, 0.4695, 0.438], ["C", "2a", 0.1369, 0.4358, 0.5248], ["C", "2a", 0.1294, 0.2407, 0.0671], ["C", "2a", 0.1601, 0.1489, 0.9243], ["C", "2a", 0.2746, 0.413, 0.3817], ["C", "2a", 0.3189, 0.3318, 0.5533], ["C", "2a", 0.3425, 0.2766, 0.6447], ["C", "2a", 0.3437, 0.165, 0.0901], ["C", "2a", 0.3728, 0.0704, 0.9454], ["C", "2a", 0.4647, 0.3182, 0.4115], ["C", "2a", 0.4625, 0.0787, 0.0283], ["C", "2a", 0.4463, 0.1769, 0.1786], ["C", "2a", 0.4823, 0.2753, 0.4964], ["H", "2a", 0.0352, 0.0443, 0.5843], ["H", "2a", 0.0267, 0.7467, 0.3296], ["H", "2a", 0.0402, 0.1463, 0.4324], ["H", "2a", 0.0837, 0.0354, 0.2817], ["H", "2a", 0.0346, 0.3056, 0.115], ["H", "2a", 0.1297, 0.7928, 0.0332], ["H", "2a", 0.2039, 0.967, 0.4237], ["H", "2a", 0.2115, 0.5762, 0.692], ["H", "2a", 0.2532, 0.444, 0.3151], ["H", "2a", 0.3615, 0.1432, 0.6459], ["H", "2a", 0.3349, 0.2505, 0.2183], ["H", "2a", 0.3784, 0.7328, 0.8205], ["H", "2a", 0.3722, 0.5178, 0.9545], ["H", "2a", 0.376, 0.6963, 0.4803], ["H", "2a", 0.4056, 0.7827, 0.2667], ["H", "2a", 0.4664, 0.0057, 0.8974], ["H", "2a", 0.4046, 0.7758, 0.6316], ["H", "2a", 0.467, 0.0564, 0.2077], ["O", "2a", 0.1321, -0.0039, 0.7783], ["O", "2a", 0.171, 0.2958, 0.7828], ["O", "2a", 0.2049, 0.6657, 0.1822], ["O", "2a", 0.4514, 0.8477, 0.3161], ["S", "2a", 0.0475, 0.1398, 0.8198]], "relaxed_in": "r²SCAN+rVV10", "starting_structure": "a measured one from the Crystallography Open Database"}, "values": {"band_gap_eV": 4.48, "gap_type": "indirect, but nearly direct", "valence_top_at": "near k = (0.17, 0, 0.17)", "conduction_bottom_at": "zone-boundary point k = (0.5, 0, 0)", "least_direct_gap_eV": 4.5, "least_direct_gap_at": "Γ", "band_gap_with_spin_orbit_eV": 4.48}, "ground_state": {"method": "r²SCAN+rVV10", "program": "dft", "energy_above_hull_meV_per_atom": 180, "band_gap_eV": 3.73, "magnetic_order": "none"}, "notes_on_the_results": {"notes": ["Spin–orbit coupling doesn't change the gap in r²SCAN on this structure, and so is taken not to change HSE06's.", "The remaining notes are on the crystal's structure and ground state.", "Its volume ends 7% smaller than in the measured structure from which it began. The calculation leaves out thermal and zero-point expansion."]}, "run_times": {"this_property": ["HSE06 single point with band energies (80 atoms, 8 k-points, bands at 5 k-points): 59 s on 32 vCPUs (Intel Xeon).", "r²SCAN single point, 2 runs (80 atoms): 13 s (12 k-points) and 58 s (60 k-points) on 16 vCPUs (Intel Xeon).", "r²SCAN single point with band energies, 2 runs (80 atoms, 12 k-points): 24 s (bands at 34 k-points) and 73 s (bands at 58 k-points) on 16 vCPUs.", "r²SCAN+SOC single point with band energies (80 atoms, 12 k-points, with a search for the band edges over many further k-points): 5.5 min on 16 vCPUs (Intel Xeon).", "Together these used 2.7 vCPU-hours.", "Of these, the runs added for a study of the band edges with spin–orbit coupling (methods run: r²SCAN, r²SCAN+SOC) used 2.2 vCPU-hours.", "A calculation may also rest on runs that weren't added for it."]}}